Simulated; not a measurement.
{"formula": "Sr5PoSe4", "space_group": "I4/m", "property": "effective masses", "method": {"name": "r²SCAN+rVV10 without spin–orbit coupling or phonons, as the bare bands' conductivity masses, averaged over each edge's carriers at 300 K", "program": "The DFT code and BoltzTraP2 26.3.1", "known_error": "Without spin–orbit coupling, masses in compounds of Tl, Pb, Bi, Po or At can be far off, and in our tests on two lead chalcogenides were about four times the measured ones or more."}, "notes": ["A carrier's mass is the harmonic mean over directions.", "The distance to the next band is the least at one k-point, among the states within 0.1 eV of the edge.", "Spin–orbit coupling on its heavy atoms can change the masses markedly.", "Spin–orbit coupling splits a degenerate valence top, and can make the holes' density-of-states mass lighter.", "Coordinates of k are in the reciprocal axes of the conventional cell.", "The remaining notes are on the crystal's structure and ground state.", "Nearly all the compounds of Po from which the hull is built are copies of like elements' compounds, so a missing competing phase is likelier than usual.", "Without spin–orbit coupling, the gap in r²SCAN+rVV10 of a compound of Pb, Bi or Po can be far wider than the real one, as it is in PbTe and Bi₂Te₃.", "With spin–orbit coupling a gap in r²SCAN+rVV10 is usually too narrow, so it needn't be nearer the real one than the gap without."], "values": {"electron_mass_mₑ": 0.39, "electron_masses_by_direction_mₑ": {"in the ab plane": 0.42, "along c": 0.34}, "electron_density_of_states_mass_mₑ": 0.85, "effective_density_of_conduction_states_at_300_K_per_cm3": 2e+19, "conduction_bottom_at": "zone-boundary point k = (0.5, 0.5, 0)", "distance_to_the_next_conduction_band_eV": 0.53, "hole_mass_mₑ": 0.83, "hole_masses_by_direction_mₑ": {"in the ab plane": 0.81, "along c": 0.87}, "hole_density_of_states_mass_mₑ": 1.6, "effective_density_of_valence_states_at_300_K_per_cm3": 4.9e+19, "valence_top_at": "Γ", "distance_to_the_next_valence_band_eV": 0.0}, "structure": {"cell": {"a": 10.047, "c": 6.383}, "sites": [["Sr", "2a", 0, 0, 0], ["Sr", "8h", 0.1876, 0.3937, 0], ["Po", "2b", 0, 0, 0.5], ["Se", "8h", 0.1035, 0.6988, 0]], "relaxed_in": "r²SCAN+rVV10", "starting_structure": "a guess, made by putting other elements into another crystal's structure, with its cell estimated from like compounds, by learned potentials and a fit to DFT's volumes"}, "ground_state": {"method": "r²SCAN+rVV10", "program": "dft", "energy_above_hull_meV_per_atom": 31, "magnetic_order": "none"}, "notes_on_the_results": {"notes": ["Two bands meet at the valence top, to within 5 meV."]}, "run_times": {"this_property": ["r²SCAN+rVV10 single point with band energies (10 atoms, 32 k-points, bands at 28 k-points): 30 s on 4 vCPUs (Intel Xeon).", "r²SCAN+rVV10 single point with band energies, 5 runs (10 atoms, 32 k-points): from 19 s (bands at 150 k-points) to 75 s (bands at 320 k-points) on 16 vCPUs, summing to 3.3 min.", "BoltzTraP2, band interpolation and Boltzmann transport (10 atoms, 5 bands, 654 irreducible k-points): 15 s on 4 vCPUs (AMD EPYC).", "Together these used 56 vCPU-minutes."]}}